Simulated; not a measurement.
{"formula": "WFePt2", "space_group": "Pmmm", "property": "relaxed structure and formation energy", "method": {"name": "r²SCAN", "program": "our DFT code", "known_error": "On magnetic metals in our tests, it missed measured formation enthalpies by 0.08 eV per atom and volumes by 2% on average. Its competing phases and elements may have used any of our builds. Put on one zero, their energies agreed within 0.13 meV per atom in nine of ten, but about one magnetic run in fifty ended in another state."}, "notes": ["A learned potential took the relaxation's first steps, and DFT finished it. No distortion of lower symmetry was looked for, except any that an order of spins or orbitals brings, so the crystal may be unstable against one.", "The values with spin–orbit coupling rest on a further run, with no atom moved and the spins started along c. All the others leave it out. In our tests on six compounds, our DFT code and VASP differed by 0.01 eV per atom on average in the coupling's effect on the formation energy.", "The hull is built from a list of measured and predicted phases of these elements, in the same method. Most of those were relaxed by a learned potential and then loosely by DFT, which in a few left the potential's cell as it was.", "In our tests the cohesive energies of 22 transition metals missed by 0.4 eV per atom on average, and a compound carries its elements' errors in proportion.", "The states at the Fermi level are averaged over about 0.1 eV.", "The formation energy is relative to bcc W, ferromagnetic bcc Fe and fcc Pt.", "Our list of phases has no other structure of this formula, so none was compared.", "r²SCAN puts the magnetic metals Cr, Fe and Co too low in energy beside many of their compounds, so one that has been made can seem unstable, most of all where that element is among its competing phases. In our tests, the formation energies of CoSb, Co₂P, Zr₂Co, HfCo₂, FeGe, FeSi and Cr₃Si lay about 0.1 to 0.2 eV per atom above measured ones, but those of Pt's alloys with Cr or Fe (CrPt₃, FePt, FePt₃ and Fe₃Pt) lay about as far below.", "r²SCAN can give a metal moments that are too large, or that the real one lacks, and can choose the wrong order."], "values": {"formation_energy_eV_per_atom": -0.241, "energy_above_hull_meV_per_atom": 60, "cohesive_energy_eV_per_atom": 6.24, "band_gap_eV": 0.0, "states_at_fermi_level_per_eV_per_atom": 0.54, "unenhanced_sommerfeld_coefficient_mJ_per_K2_per_mol_of_atoms": 1.27, "density_g_per_cm3": 17.93, "volume_Å3_per_atom": 14.58, "magnetic_order": "antiferromagnetic", "kind_of_order_is_decided_in_this_method": true, "net_moment_μB_per_formula_unit": 0.0, "formation_energy_with_spin_orbit_eV_per_atom": -0.227, "band_gap_with_spin_orbit_eV": 0.0, "states_at_fermi_level_with_spin_orbit_per_eV_per_atom": 0.54, "dimensions_of_bonding": 3, "is_polar": false, "nearest_neighbours_Å": {"Pt–Pt": 2.69, "W–Fe": 2.7}, "neighbours": {"W": "2 Fe at 2.70 Å, 2 W at 2.74 Å and 8 Pt at 2.76 Å [cuboctahedron]", "Fe": "2 W at 2.70 Å, 2 Fe at 2.74 Å and 8 Pt at 2.75 Å [cuboctahedron]", "Pt": "4 Pt (1 at 2.69, 1 at 2.71 and 2 at 2.74 Å), 4 Fe at 2.75 Å and 4 W at 2.76 Å [cuboctahedron]"}, "lowest_mixture_of_other_formulas": [{"formula": "FePt", "space_group": "P4/mmm", "share_of_atoms": 0.5, "formation_energy_eV_per_atom": -0.341, "structure_is_from": "the Materials Project"}, {"formula": "WPt2", "space_group": "Immm", "share_of_atoms": 0.375, "formation_energy_eV_per_atom": -0.348, "structure_is_from": "the Materials Project"}, {"formula": "W", "share_of_atoms": 0.125}], "energy_above_that_mixture_meV_per_atom": 60}, "structure": {"cell": {"a": 2.736, "b": 3.949, "c": 5.399}, "sites": [["W", "1a", 0, 0, 0], ["Fe", "1c", 0, 0, 0.5], ["Pt", "2t", 0.5, 0.5, 0.251]], "relaxed_in": "r²SCAN", "before_relaxation": {"source": "a calculated one from the Alexandria database", "space_group": "Pmmm", "cell": {"a": 2.738, "b": 3.99, "c": 5.408}, "sites": [["W", "1a", 0, 0, 0], ["Fe", "1c", 0, 0, 0.5], ["Pt", "2t", 0.5, 0.5, 0.252]]}}, "run_times": {"relaxation_and_ground_state": ["The learned potential PET-OMat, first guess at the structure, which DFT may not use (4 atoms): 9 s on 4 vCPUs (AMD EPYC).", "Our DFT code, r²SCAN single point, 16 runs: from 10 s (4 atoms, 560 k-points, spin-polarised, light settings) to 37 s (8 atoms, 280 k-points, spin-polarised, light settings) on 4 vCPUs (Intel Xeon), summing to 4.8 min.", "Our DFT code, r²SCAN single point, 3 runs (spin-polarised): from 8 s (16 atoms, 140 k-points, light settings) to 23 s (8 atoms, 702 k-points) on 16 vCPUs, summing to 47 s.", "Our DFT code, r²SCAN relaxation, 5 runs (spin-polarised): from 7 s (4 atoms, 630 k-points, 5 steps) to 28 s (4 atoms, 3,564 k-points, 4 steps) on 16 vCPUs, summing to 82 s.", "Our DFT code, r²SCAN single point with band energies (8 atoms, 702 k-points, bands at 345 k-points, spin-polarised): 34 s on 16 vCPUs (Intel Xeon).", "Our DFT code, r²SCAN single point with density of states (8 atoms, 216 k-points, 1,728-point k-mesh for the density of states, spin-polarised): 24 s on 16 vCPUs (Intel Xeon).", "Our DFT code, r²SCAN+SOC single point with density of states (8 atoms, 216 k-points, 1,728-point k-mesh for the density of states): 42 s on 16 vCPUs (Intel Xeon).", "Together these used 81 vCPU-minutes."]}}